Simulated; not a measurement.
{"formula": "Li2ZrO3", "space_group": "C2/c", "property": "large polarons", "method": {"name": "r²SCAN, by Fröhlich's model and Feynman's solution of it, from the band masses, the Born charges and the vibrations at Γ", "program": "dft", "known_error": "In our tests on six simple semiconductors and halides, the electrons' coupling lay within 20% of the value that follows from measurements in five (listed by Devreese, arXiv:cond-mat/0004497) and was half of it in CuCl (whose measured phonon we took from memory), and holes, edges of d or f bands and compounds of Pb, Bi or Po weren't tested."}, "notes": ["Masses are in electron masses, at the polar phonons' energy from each band edge, and α is the Fröhlich coupling. The model leaves out short-range forces, which can trap a carrier whatever its α.", "Here k is in the reciprocal vectors of the cell that is given.", "The remaining notes are on the crystal's structure and ground state.", "The gap in r²SCAN is typically 20 to 30% too narrow, by our tests."], "values": {"electron_frohlich_coupling": 2.87, "electron_polaron_binding_meV": 229, "electron_polaron_mass_m_e": 1.5, "hole_frohlich_coupling": null, "hole_polaron_binding_meV": null, "hole_polaron_mass_m_e": null, "mean_longitudinal_polar_phonon_meV": 78}, "structure": {"cell": {"a": 5.371, "b": 9.034, "c": 5.397, "beta": 112.03}, "sites": [["Li", "4e", 0, 0.2413, 0.25], ["Li", "4e", 0, 0.925, 0.25], ["Zr", "4e", 0, 0.5913, 0.25], ["O", "4c", 0.25, 0.25, 0], ["O", "8f", 0.2309, 0.4243, 0.5127]], "relaxed_in": "r²SCAN", "starting_structure": "a calculated one from the Materials Project"}, "ground_state": {"method": "r²SCAN", "program": "dft", "energy_above_hull_meV_per_atom": 0, "magnetic_order": "none"}, "notes_on_the_results": {"notes": ["ε∞ is 3.87 and ε₀ is 31.4, and 1/ε∞ − 1/ε₀, as a mean over directions, is 0.225. The longitudinal polar modes that screen most lie between 47 and 99 meV.", "Electrons, at the zone-boundary point k = (0, 1, 0): the conductivity mass is 0.78, and α uses ⟨√m⟩² = 0.86. Summed over the polar modes, α is 2.87, and with a mean phonon of 77 meV the length √(ħ/2mω) is 7.6 Å. The polaron is bound by 229 meV, and its mass is 1.5. With the band's anisotropy, the coupling is taken to add to the polaron's mass as α = 3.18 would in a round band. By direction and band, the masses run from about 0.53 to 2.3 or more, so one mass stands for them only roughly.", "Holes, at Γ: the conductivity mass is 1.8, and α uses ⟨√m⟩² = 2.2. Summed over the polar modes, α is 4.48, and with a mean phonon of 79 meV the length √(ħ/2mω) is 4.6 Å. The polaron is bound by 376 meV, and its mass is 12. With the band's anisotropy, the coupling is taken to add to the polaron's mass as α = 5.94 would in a round band. By direction and band, the masses run from about 0.70 to 3.9 or more, so one mass stands for them only roughly. The polaron's mass is unsure, since at so strong a coupling it rises steeply with any error in α, and the carrier may trap itself. None of these numbers for the holes counts as a value, since in r²SCAN another valley at the zone-boundary point k = (0, 1, 0), or a flat stretch of the band, lies within 0.05 eV of their edge, and the model leaves that out."]}, "run_times": {"this_property": ["r²SCAN DFPT Γ-point phonons, permittivity and Born charges with their ground state (12 atoms, 84 k-points, further k-points of its own for the field's response): 11 s on 16 vCPUs (AMD EPYC).", "r²SCAN single point with band energies, 5 runs (12 atoms, 84 k-points): from 10 s (bands at 31 k-points) to 16 s (bands at 105 k-points) on 4 vCPUs (AMD EPYC), summing to 64 s.", "Together these used 7.2 vCPU-minutes."]}}